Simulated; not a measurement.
{"formula": "Hf2NiAs2", "space_group": "P6_3/mmc", "property": "Bader charges", "method": {"name": "r²SCAN, with Bader's analysis of the density", "program": "our DFT code", "known_error": "In our tests on over 100 crystals, our DFT code's and VASP's mean charges of an element differed by 0.01 e in the median, and by about 0.3 e at most, in perchlorates, where our DFT code's match a calculation with all the electrons."}, "notes": ["Sites are numbered by element in the order of the structure's list, and are given only where an element's atoms differ by 0.05 e or more.", "A Bader charge is not an oxidation state: in a salt it's usually smaller, and in an alloy it also counts how the atoms share the space.", "Our own script averages the atoms' charges, and gives any maximum of the density on a bond between two like atoms of a non-metal or metalloid to those atoms.", "Electrons between the atoms, as in an electride, count as an atom's unless the density has a maximum there.", "The values leave out spin–orbit coupling."], "structure": {"cell": {"a": 3.889, "c": 12.98}, "sites": [["Hf", "4f", "1/3", "2/3", 0.6124], ["Ni", "2b", 0, 0, 0.25], ["As", "2a", 0, 0, 0], ["As", "2c", "1/3", "2/3", 0.25]], "relaxed_in": "r²SCAN", "starting_structure": "a calculated one from the Open Quantum Materials Database"}, "values": {"mean_charges_e": {"Hf": 1.69, "Ni": -0.54, "As": -1.43}, "charges_of_unlike_sites_e": {"As1": -1.74, "As2": -1.11}, "mean_basin_volumes_Å3": {"Hf": 14.0, "Ni": 13.1, "As": 22.0}}, "ground_state": {"method": "r²SCAN", "program": "our DFT code", "energy_above_hull_meV_per_atom": 11, "magnetic_order": "none"}, "run_times": {"this_property": ["Our DFT code, r²SCAN single point with Bader charges (10 atoms, 676 k-points): 42 s on 4 vCPUs (AMD EPYC)."]}}